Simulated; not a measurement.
{"step": "CH3O* → CH3* + O*", "face": "Cu(111)", "about": "Part of a network of reactions for the thermal atomic layer deposition of Cu on itself. The slab was cut from the crystal at rev-vdW-DF2's lattice (a = 3.608 Å), and is 6.2 Å thick, with its lowest 50% of atoms held. In rev-vdW-DF2's tests of this slab with Cl, CO and an adatom, a finer k-mesh than the energies' moved an energy of adsorption by up to 0.02 eV (1.4%), a wider cell (where the site was the same) by 0.03 eV (2.2%), and more held layers by 0.04 eV (3.0%), where the percentages are of those energies' mean size.", "method": "Plane-wave PAW DFT in our DFT code. rev-vdW-DF2 made the structures and vibrations, from starts that learned potentials proposed, and r²SCAN+rVV10, optB88-vdW and RPBE are single points on those structures. optB88-vdW is close kin to rev-vdW-DF2, so their agreement shows little, and RPBE has no dispersion, so it binds large fragments too weakly. A star marks what is adsorbed. Each fragment is alone in its cell on a clean face, where a film that grows is crowded and rough. Energies are electronic, with no zero-point energy unless they say so. The slab is Cu64, with its lowest 32 atoms held, in a cell of 0.90 nm² by 22.5 Å, with a dipole correction. Its k-mesh is 2×2 shifted for structures and 4×4 shifted for energies, which are extrapolated from a Gaussian smearing of 0.2 eV. Each energy had a search for lower electronic states. rev-vdW-DF2's also tested for a magnet, and the other methods have spin only where it found one. Wavenumbers are with the slab held still, so by the reduced mass the stretch of a bond to one of its atoms is too low, by up to about half where that atom is much the lighter. Reactants and products are each at their lowest found, and apart, from runs that aren't among those timed here. Atoms count as bonded within 1.22 times the sum of their covalent radii plus 0.1 Å, and hollows of different stacking aren't told apart.", "search": "The learned potential PET-MAD began 18 scans and 40 guesses with the bonds half made, and refined the lowest, which it also tried at 24 other places. Another learned potential climbed from 32 copies of the lowest tops. DFT tried 2 of the lowest paths, and a lower one may exist. Moves between sites and conformers are taken to be faster than the step. One calculator jumped between all these structures, which is the likely cause of any warning on its trajectory's energy.", "known_errors": ["Against 15 barriers of small molecules on Ru, Rh, Ir and NiAl, derived from measurements (three are those of functionals that match molecular beams, one of them RPBE), the mean absolute error was 0.41 eV (46% of the mean size) in rev-vdW-DF2, 0.50 (55%) in r²SCAN+rVV10, 0.35 (39%) in optB88-vdW and 0.16 (18%) in RPBE. On average rev-vdW-DF2 put the 7 from the gas 0.56 eV (77%) too low, the 5 splittings on the surface 0.29 eV (31%) too low and the 3 recombinations 0.28 eV (22%) too high. In rev-vdW-DF2, 29 differences between them of over 0.2 eV (0.87 on average) were 58% off, and 86% had the right sign. So rev-vdW-DF2 missed our pass mark (0.2 eV and 25%, with differences under 50% off and 85% right in sign). RPBE met it. Trends between faces are barely tested. No measured case had a halogen, a precursor or a large ligand, or was on Mo or a silicide.", "A random 162 steps were searched again on PET-MAD alone, about three times as hard and from another seed. In rev-vdW-DF2 its top was over 0.1 eV lower (about 14% of a typical barrier) in 24, and that much higher in 11. Only 10 of the lower ones were converged saddles that lead to the products, and those were at most 0.5 eV lower.", "As a test of the program alone, VASP made r²SCAN+rVV10 single points on the same structures for 1099 steps of smaller fragments without spin. Its barriers differed from our DFT code's by a mean 0.004 eV (0.6% of their mean size), and by at most 0.03."], "outcome": "The top is a saddle that was converged on DFT's forces, with a negative curvature along its mode. DFT relaxations from its two sides gave the structures before and after it. Those could stop at 0.05 eV/Å, so either may be a shelf and no true minimum.", "top_above_the_reactants_eV": {"rev-vdW-DF2": 1.79, "r²SCAN+rVV10": 1.87, "optB88-vdW": 1.79, "RPBE": 1.84, "range": "0.08 eV, 4% of their mean size (0.08 eV without RPBE)"}, "reaction_energy_eV": {"rev-vdW-DF2": 0.6, "r²SCAN+rVV10": 0.39, "optB88-vdW": 0.66, "RPBE": 0.72, "range": "0.33 eV, 56% of their mean size (0.27 eV without RPBE)", "signs": "agree"}, "rates": {"about": "By transition-state theory, at kT/h over the highest in free energy of the top and the two sides, with no tunnelling, diffusion or count of equivalent paths. Where two fragments meet, a constant is per site, and is to be multiplied by both coverages. The adsorbate's atoms vibrate harmonically on a rigid slab, with imaginary modes and those under 50 cm⁻¹ raised to that, which understates the entropy of what is loosely bound.", "°C": [200, 300, 400], "forward": {"rev-vdW-DF2_zero_point_change_to_the_top_eV": -0.1, "rev-vdW-DF2_prefactor_over_the_top_at_300_°C_per_s": "4.3e+12", "log10_rate_constant_per_s": {"rev-vdW-DF2": [-5.5, -2.2, 0.0], "r²SCAN+rVV10": [-6.3, -2.9, -0.6], "optB88-vdW": [-5.4, -2.2, 0.1], "RPBE": [-5.9, -2.6, -0.3], "range": [0.9, 0.7, 0.7], "range_without_RPBE": [0.9, 0.7, 0.7]}}, "backward": {"rev-vdW-DF2_zero_point_change_to_the_top_eV": 0.01, "rev-vdW-DF2_prefactor_over_the_top_at_300_°C_per_s": "1.2e+13", "log10_rate_constant_per_s": {"rev-vdW-DF2": [0.2, 2.5, 4.1], "r²SCAN+rVV10": [-2.8, 0.0, 1.9], "optB88-vdW": [0.9, 3.0, 4.5], "RPBE": [1.0, 3.1, 4.6], "range": [3.8, 3.1, 2.7], "range_without_RPBE": [3.7, 3.0, 2.6]}}}, "in_rev-vdW-DF2": {"apart": {"CH3O*": "O to 3 Cu", "CH3*": "C to 3 Cu", "O*": "O to 3 Cu"}, "along_the_path": {"before": {"eV_against_the_top_on_the_structures_mesh": -1.8, "parting_C1–O5_Å": 1.43, "bonded": "O to 3 Cu"}, "top": {"eV_against_the_top_on_the_structures_mesh": 0.0, "parting_C1–O5_Å": 2.04, "bonded": "C to 1 Cu; O to 3 Cu"}, "after": {"eV_against_the_top_on_the_structures_mesh": -1.2, "parting_C1–O5_Å": 3.86, "bonded": "C to 3 Cu; O to 3 Cu"}}, "at_the_top": {"bonds_to_the_slab_Å": {"C1–Cu(s)": [2.22], "O5–Cu(s)": [1.92, 1.93, 1.93]}, "own_bonds_Å": {"C1–H2": 1.09, "C1–H3": 1.09, "C1–H4": 1.1}, "bader_charge_e": -0.73, "bader_charges_e": {"C1": -0.04, "H2": 0.07, "H3": 0.07, "H4": 0.05, "O5": -0.88}, "work_function_eV": {"clean": 5.02, "with_it": 4.65}, "d_band_centre_of_the_bonded_atoms_when_clean_eV": -2.44, "largest_move_of_a_slab_atom_Å": 0.27, "wavenumbers_cm-1": "460i 90 151 223 269 347 379 662 766 1057 1362 1373 2942 3097 3169", "structure_Å": "C1 0.00 0.00 2.47; H2 0.94 0.35 2.90; H3 -0.91 0.41 2.91; H4 -0.04 -1.09 2.33; O5 0.04 1.62 1.22; Cu(s) 0.02 -0.05 0.25; Cu(s) -1.33 2.31 0.05; Cu(s) 1.39 2.30 0.05"}}, "run_times": ["a search for a fragment's poses with the learned potential PET-MAD (69 atoms): 247 s on 16 vCPUs (AMD EPYC).", "a search for a step's saddles with the learned potential PET-MAD (69 atoms): 1,266 s on 16 vCPUs (AMD EPYC).", "rev-vdW-DF2 search for a saddle and its ends in our DFT code, with the learned potential PET-MAD choosing the steps (69 atoms): 1,479 s on 16 vCPUs (Intel Xeon).", "rev-vdW-DF2 relaxation of a slab in our DFT code (64 atoms): 33 s on 16 vCPUs (AMD EPYC).", "rev-vdW-DF2 single point on a slab in our DFT code, with a search for lower electronic states, 3 runs (64 to 69 atoms): 61 to 665 s each on 16 vCPUs (AMD EPYC, Intel Xeon).", "r²SCAN+rVV10 single point on a slab in our DFT code, with a search for lower electronic states, 2 runs (64 to 69 atoms): 156 to 199 s each on 16 vCPUs (AMD EPYC).", "optB88-vdW single point on a slab in our DFT code, with a search for lower electronic states, 2 runs (64 to 69 atoms): 51 to 55 s each on 16 vCPUs (AMD EPYC).", "RPBE single point on a slab in our DFT code, with a search for lower electronic states, 2 runs (64 to 69 atoms): 42 to 44 s each on 16 vCPUs (AMD EPYC).", "searches for saddles and their ends with a learned potential, and not DFT (69 atoms): 28 s on one shared H100.", "rev-vdW-DF2 force constants of an adsorbate by finite differences in our DFT code (69 atoms): 1,358 s on 16 vCPUs (Intel Xeon)."]}